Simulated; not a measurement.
{"formula": "BaCu(SeO4)2", "space_group": "P-1", "property": "infrared spectrum", "method": {"name": "r²SCAN, from the harmonic vibrations at Γ and the Born charges, with those charges from Berry phases, and with the electronic permittivity in HSE06", "program": "dft", "known_error": "In our tests of r²SCAN on 200 measured infrared and Raman lines of 41 crystals, half of the frequencies were within 1.6% and nine in ten within 7%, soft ones worst, but no intensity was compared with a measurement; none of those tests was on a magnet."}, "notes": ["In our tests HSE06's electronic permittivity was 5% below the measured one in MnO, and 7 to 25% below PBEsol+U's in four oxides.", "By symmetry, the optical modes are 15Ag, seen in Raman spectra alone; and 18Au, seen in infrared spectra alone.", "Only a few kinds of bond are examined in naming a mode's motion, so it may also stretch others.", "The lines are at their harmonic, transverse frequencies. Stability away from Γ wasn't calculated. Intensities are areas, averaged over directions and for a mole of the formula as it's written. A relative one has the largest as 100, and is null where symmetry forbids the line. Only the main shares of the kinetic energy are given.", "The remaining notes are on the crystal's structure and ground state.", "r²SCAN can choose the wrong magnetic order, or give one to a crystal that really has none."], "caution": "The crystal's structure or ground state is in some doubt; see the notes after the results.", "structure": {"cell": {"a": 4.929, "b": 5.006, "c": 8.053, "alpha": 87.89, "beta": 72.38, "gamma": 61.92}, "sites": [["Ba", "1a", 0, 0, 0], ["Cu", "1g", 0, 0.5, 0.5], ["Se", "2i", 0.4999, 0.2573, 0.7228], ["O", "2i", 0.1428, 0.75, 0.3378], ["O", "2i", 0.2247, 0.544, 0.6548], ["O", "2i", 0.3653, 0.3299, 0.9395], ["O", "2i", 0.4664, 0.0739, 0.3236]], "relaxed_in": "r²SCAN", "starting_structure": "a calculated one from the Alexandria database"}, "values": {"infrared_active_lines": 18, "strongest_line_cm-1": 813, "its_intensity_km_per_mol": 1192, "total_intensity_km_per_mol": 5181, "highest_polar_longitudinal_frequency_cm-1": 928, "lines": [{"frequency_cm-1": 68, "symmetry": "Au", "relative_intensity": 1, "raman_active": false, "kinetic_energy": "Ba 50%, O 30%, Cu 15%"}, {"frequency_cm-1": 84, "symmetry": "Au", "relative_intensity": 5, "raman_active": false, "kinetic_energy": "Ba 69%"}, {"frequency_cm-1": 95, "symmetry": "Ag", "relative_intensity": null, "raman_active": true, "kinetic_energy": "Se 53%, O 47%", "motion": "shifts SeO₄ groups"}, {"frequency_cm-1": 97, "symmetry": "Au", "relative_intensity": 9, "raman_active": false, "kinetic_energy": "Ba 45%, O 38%"}, {"frequency_cm-1": 112, "symmetry": "Au", "relative_intensity": 8, "raman_active": false, "kinetic_energy": "Ba 44%, O 43%"}, {"frequency_cm-1": 118, "symmetry": "Ag", "relative_intensity": null, "raman_active": true, "kinetic_energy": "Se 51%, O 49%", "motion": "shifts SeO₄ groups"}, {"frequency_cm-1": 134, "symmetry": "Au", "relative_intensity": 4, "raman_active": false, "kinetic_energy": "O 72%, Cu 20%", "motion": "turns SeO₄ groups"}, {"frequency_cm-1": 150, "symmetry": "Ag", "relative_intensity": null, "raman_active": true, "kinetic_energy": "Se 59%, O 41%", "motion": "shifts SeO₄ groups"}, {"frequency_cm-1": 154, "symmetry": "Au", "relative_intensity": 5, "raman_active": false, "kinetic_energy": "Cu 48%, O 43%"}, {"frequency_cm-1": 177, "symmetry": "Ag", "relative_intensity": null, "raman_active": true, "kinetic_energy": "O 92%", "motion": "turns SeO₄ groups"}, {"frequency_cm-1": 183, "symmetry": "Ag", "relative_intensity": null, "raman_active": true, "kinetic_energy": "O 96%", "motion": "turns SeO₄ groups"}, {"frequency_cm-1": 199, "symmetry": "Au", "relative_intensity": 4, "raman_active": false, "kinetic_energy": "O 62%, Cu 36%", "motion": "turns SeO₄ groups"}, {"frequency_cm-1": 232, "symmetry": "Au", "relative_intensity": 19, "raman_active": false, "kinetic_energy": "Cu 68%, O 22%"}, {"frequency_cm-1": 275, "symmetry": "Ag", "relative_intensity": null, "raman_active": true, "kinetic_energy": "O 92%", "motion": "turns SeO₄ groups"}, {"frequency_cm-1": 277, "symmetry": "Au", "relative_intensity": 1, "raman_active": false, "kinetic_energy": "O 68%, Cu 23%"}, {"frequency_cm-1": 330, "symmetry": "Au", "relative_intensity": 6, "raman_active": false, "kinetic_energy": "O 79%", "motion": "bends SeO₄ groups"}, {"frequency_cm-1": 344, "symmetry": "Ag", "relative_intensity": null, "raman_active": true, "kinetic_energy": "O 96%", "motion": "bends SeO₄ groups"}, {"frequency_cm-1": 349, "symmetry": "Au", "relative_intensity": 12, "raman_active": false, "kinetic_energy": "O 84%", "motion": "bends SeO₄ groups"}, {"frequency_cm-1": 363, "symmetry": "Ag", "relative_intensity": null, "raman_active": true, "kinetic_energy": "O 93%", "motion": "bends SeO₄ groups"}, {"frequency_cm-1": 386, "symmetry": "Au", "relative_intensity": 33, "raman_active": false, "kinetic_energy": "O 75%, Se 22%", "motion": "bends SeO₄ groups"}, {"frequency_cm-1": 417, "symmetry": "Ag", "relative_intensity": null, "raman_active": true, "kinetic_energy": "O 84%, Se 16%", "motion": "bends SeO₄ groups"}, {"frequency_cm-1": 436, "symmetry": "Ag", "relative_intensity": null, "raman_active": true, "kinetic_energy": "O 87%", "motion": "bends SeO₄ groups"}, {"frequency_cm-1": 442, "symmetry": "Au", "relative_intensity": 35, "raman_active": false, "kinetic_energy": "O 77%, Se 15%", "motion": "bends SeO₄ groups"}, {"frequency_cm-1": 446, "symmetry": "Ag", "relative_intensity": null, "raman_active": true, "kinetic_energy": "O 84%, Se 16%", "motion": "bends SeO₄ groups"}, {"frequency_cm-1": 470, "symmetry": "Au", "relative_intensity": 28, "raman_active": false, "kinetic_energy": "O 77%, Se 16%", "motion": "bends SeO₄ groups"}, {"frequency_cm-1": 788, "symmetry": "Ag", "relative_intensity": null, "raman_active": true, "kinetic_energy": "O 80%, Se 20%", "motion": "stretches Se–O antisymmetrically"}, {"frequency_cm-1": 802, "symmetry": "Au", "relative_intensity": 61, "raman_active": false, "kinetic_energy": "O 90%", "motion": "stretches Se–O"}, {"frequency_cm-1": 813, "symmetry": "Au", "relative_intensity": 100, "raman_active": false, "kinetic_energy": "O 82%, Se 18%", "motion": "stretches Se–O antisymmetrically"}, {"frequency_cm-1": 818, "symmetry": "Ag", "relative_intensity": null, "raman_active": true, "kinetic_energy": "O 97%", "motion": "stretches Se–O"}, {"frequency_cm-1": 834, "symmetry": "Au", "relative_intensity": 40, "raman_active": false, "kinetic_energy": "O 88%", "motion": "stretches Se–O"}, {"frequency_cm-1": 870, "symmetry": "Ag", "relative_intensity": null, "raman_active": true, "kinetic_energy": "O 82%, Se 18%", "motion": "stretches Se–O antisymmetrically"}, {"frequency_cm-1": 878, "symmetry": "Au", "relative_intensity": 63, "raman_active": false, "kinetic_energy": "O 82%, Se 18%", "motion": "stretches Se–O antisymmetrically"}, {"frequency_cm-1": 887, "symmetry": "Ag", "relative_intensity": null, "raman_active": true, "kinetic_energy": "O 79%, Se 21%", "motion": "stretches Se–O antisymmetrically"}]}, "ground_state": {"method": "r²SCAN", "program": "dft", "energy_above_hull_meV_per_atom": 39, "magnetic_order": "antiferromagnetic", "kind_of_order_is_decided_in_this_method": false}, "notes_on_the_results": {"notes": ["The Born charges, as means over directions and each element's atoms, are 2.75 for Ba, 2.28 for Cu, 3.55 for Se and −1.52 for O. A line's dipole needn't follow from the mean Born charges, since their principal values run from −2.52 to −0.86 for O.", "The remaining notes are on the crystal's structure and ground state.", "The crystal's relaxation began in space group R-3 with 12 atoms in the primitive cell, and didn't keep that symmetry.", "The magnetic order is undecided, since the lowest states are too close to rank with confidence.", "The gap depends on the order: in r²SCAN and on the same k-points, another state, with a net moment of 1.0 μB per formula unit, has a gap that is 0.13 eV narrower.", "Without a U, the gap in r²SCAN of a compound with moments on an open d shell can be several times too narrow."]}, "run_times": {"this_property": ["r²SCAN finite-difference Γ-point phonons with their ground state (24 atoms, 84 k-points, spin-polarised): 25 min on 16 vCPUs (Intel Xeon).", "r²SCAN single point with Berry-phase polarisation, 37 runs (24 atoms, 200 k-points, spin-polarised): 43 s to 3.4 min each on 16 vCPUs, summing to 77 min.", "HSE06 single point (24 atoms, 30 k-points, spin-polarised): 1.9 min on 16 vCPUs (Intel Xeon).", "HSE06 DFPT permittivity and Born charges with their ground state (24 atoms, 30 k-points, further k-points of its own for the field's response, spin-polarised): 12 min on 32 vCPUs (Intel Xeon).", "Together these used 34 vCPU-hours."]}}